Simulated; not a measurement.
{"formula": "MgGa2Br4", "space_group": "C2/m", "property": "band gap", "method": {"name": "HSE06, without phonons or spin–orbit coupling, but for the values that name the coupling", "program": "dft", "known_error": "In our tests on 31 oxides and halides of Zn, Cd, Ga, In, Ge, Sn or Sb, HSE06's gap was nearly always narrower than the measured one, by 0.55 eV on average."}, "notes": ["HSE06's band edges were sought on its k-mesh, at points where the ground state's bands lie at or near their edges, and where its own levels pointed to a narrower gap. So a place that symmetry doesn't fix is usually taken from those bands, and is only rough.", "Coordinates of k are in the reciprocal axes of the conventional cell."], "values": {"band_gap_eV": 3.24, "gap_type": "indirect", "valence_top_at": "near k = (0, 0.11, 0)", "conduction_bottom_at": "near k = (0.54, 0, −0.61)", "least_direct_gap_eV": 3.43, "least_direct_gap_at": "near k = (0.42, 0, −0.25)", "band_gap_with_spin_orbit_eV": 3.23}, "structure": {"cell": {"a": 13.571, "b": 3.926, "c": 9.222, "beta": 127.44}, "sites": [["Mg", "2a", 0, 0, 0], ["Ga", "4i", 0.427, 0, 0.305], ["Br", "4i", 0.09, 0, 0.3474], ["Br", "4i", 0.3415, 0, 0.9331]], "relaxed_in": "r²SCAN+rVV10", "starting_structure": "a calculated one from the Alexandria database"}, "ground_state": {"method": "r²SCAN+rVV10", "program": "dft", "energy_above_hull_meV_per_atom": 88, "band_gap_eV": 2.82, "magnetic_order": "none"}, "notes_on_the_results": {"notes": ["The gap with spin–orbit coupling is HSE06's, less the 0.01 eV that the coupling takes from the gap in r²SCAN on this structure."]}, "run_times": {"this_property": ["HSE06 single point with band energies (7 atoms, 60 k-points, bands at 12 k-points): 15 s on 16 vCPUs (Intel Xeon).", "r²SCAN single point, 2 runs (7 atoms): 7 s (60 k-points) and 10 s (225 k-points) on 4 vCPUs (Intel Xeon).", "r²SCAN single point with band energies, 4 runs (7 atoms, 60 k-points): from 9 s (bands at 11 k-points) to 15 s (bands at 61 k-points) on 4 vCPUs (Intel Xeon), summing to 49 s.", "r²SCAN+SOC single point with band energies (7 atoms, 60 k-points, with a search for the band edges over many further k-points): 16 s on 16 vCPUs (Intel Xeon).", "Together these used 13 vCPU-minutes.", "Of these, the runs added for a study of the band edges with spin–orbit coupling (methods run: r²SCAN, r²SCAN+SOC) used 8.7 vCPU-minutes.", "A calculation may also rest on runs that weren't added for it."]}}